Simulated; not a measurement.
{"formula": "Ba2CaPd3O6", "space_group": "Fmmm", "property": "point defect", "of": {"defect": "Ca on Ba's site", "site": ["Ba", "8f", 0.25, 0.25, 0.25]}, "method": {"name": "HSE06 supercell at one k-point, with the atoms held where r²SCAN left them after a search in PBEsol, and corrected for its size", "program": "VASP 6.6.1, with our DFT code for the band gap and the permittivities, and pydefect 0.10.1 for the correction"}, "notes": ["An electron that might trap itself beside it wasn't sought.", "The remaining notes are on the crystal's structure and ground state.", "In our tests on compounds of Rh, Ir, Pd, Pt or Au with oxygen or a halogen, the gap in r²SCAN was typically 30 to 50% narrower than HSE06's, which may itself be too wide."], "caution": "Some of these results are doubtful; see the notes after them.", "structure": {"cell": {"a": 8.768, "b": 11.472, "c": 15.015}, "sites": [["Ba", "8f", 0.25, 0.25, 0.25], ["Ba", "8h", 0, 0.2319, 0], ["Ca", "8i", 0, 0, 0.3291], ["Pd", "8g", 0.3257, 0, 0], ["Pd", "16n", 0.1584, 0, 0.1516], ["O", "16m", 0, 0.1175, 0.1947], ["O", "32p", 0.1875, 0.1171, 0.3986]], "relaxed_in": "r²SCAN", "starting_structure": "a measured one from the Crystallography Open Database"}, "values": {"stable_charges": null, "transition_levels": null}, "ground_state": {"method": "r²SCAN", "program": "our DFT code", "energy_above_hull_meV_per_atom": 0, "magnetic_order": "none"}, "notes_on_the_results": {"notes": ["Charges from +2 to −2 were calculated, in a supercell of 96 atoms whose images lie 11.5 Å apart. There, at one mean-value k-point, away from Γ, VASP relaxed 19 defect structures with PBEsol, and then, with r²SCAN, the best at each charge that the defect held. A relaxation stops, often at its first step in the second functional, once it is predicted to gain under 4 meV more in the first or 8 meV in the second, and that gain is counted. One that runs out of steps may have up to 50 meV left. The size correction (after Kumagai and Oba) uses a static permittivity of 12 to 67 by axis. Of two sites it is on the one that is lowest at a charge of 0, by 0.44 eV in PBEsol. Its other charges were started only there, and on another site its levels may differ.", "VASP then ran HSE06 on three of the defect's structures and on the perfect cell, with the atoms held. Those are the states that were stable in r²SCAN or might become so, and the hybrid hasn't tested any other charge. The valence-band top is the perfect cell's highest level, moved by r²SCAN's step from its k-point to the true top, and the gap of 3.1 eV is HSE06's by our DFT code.", "Its levels in HSE06 aren't settled, since the study in r²SCAN, with self-interaction taken out, traps a hole on it, and the hybrid binds it less than that study does, and by under 0.6 eV if at all, on a structure from that study.", "Counting from the valence-band top, the study from r²SCAN's energies, in the same gap, has (+1/0) at 0.31 eV; (0/−1) at 2.14 eV. That study's energy at a charge of +1 isn't plain r²SCAN's, whose self-interaction tends to spread a carrier. The trapped hole's energy is taken from its orbital, as calculated in the same structure without that carrier. Not all of that study's levels are settled.", "These further numbers aren't settled. By HSE06's own states, at +1, 0 and −1, (+1/0) lies 0.22 eV above the valence-band top, and (0/−1) lies 0.94 eV below the conduction-band bottom. The energy of so spread a hole depends on the cell. At its one k-point, the perfect crystal's highest filled level lies 0.02 eV below the valence-band top, and the hole gains up to 0.09 eV by exchange with itself."], "on_the_method": {"known_error": "This sort of defect wasn't checked systematically, but donors' levels deeper than 0.1 eV were 0.3 eV from measured ones on average, and anion vacancies' 0.5 eV."}}, "run_times": {"this_property": ["Our DFT code, r²SCAN single point (24 atoms, 32 k-points): 20 s on 4 vCPUs (Intel Xeon).", "Our DFT code, HSE06 single point with band energies (24 atoms, 32 k-points, bands at 5 k-points): 2.7 min on 16 vCPUs (AMD EPYC).", "Our DFT code, r²SCAN single point with band energies (24 atoms, 63 k-points, bands at 4 k-points): 27 s on 4 vCPUs (Intel Xeon).", "Our DFT code, r²SCAN DFPT Γ-point phonons, permittivity and Born charges with their ground state (24 atoms, 45 k-points, further k-points of its own for the field's response): 1.9 min on 16 vCPUs (AMD EPYC).", "Our DFT code, r²SCAN DFPT Γ-point phonons with their ground state (24 atoms, 189 k-points): 3.7 min on 16 vCPUs (AMD EPYC).", "pydefect, finite-size charge corrections, 30 runs: 2 to 7 s each on 4 vCPUs, summing to 98 s.", "Its runs, timed or not, include those on the perfect crystal, and the semilocal search for the defect's structures."]}}